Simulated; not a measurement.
{"formula": "CaCuSbTe3", "space_group": "P2_1/m", "property": "refractive index and optical absorption", "method": {"name": "r²SCAN+rVV10 by independent particles, moved to HSE06's gap, without excitons, local fields, phonons or spin–orbit coupling", "program": "dft", "known_error": "In our tests on 54 crystals with direct gaps over 1.2 eV, it missed the refractive index measured below the gap by 3% on average, while Abbe numbers were about a quarter too high, and absorption near the edge was often only half the measured."}, "notes": ["If p, d or f levels of Sb and Te form a band edge, spin–orbit coupling mixes them, which can brighten a weak or forbidden transition, though not one that parity forbids.", "The onsets share the error of HSE06's gap. In our tests on 80 compounds of Cu or Ag, HSE06 missed the measured gap by 0.35 eV on average, and was usually too narrow.", "Coordinates of k are in the reciprocal axes of the conventional cell.", "The remaining notes are on the crystal's structure and ground state.", "r²SCAN+rVV10 puts Cu's and Ag's filled d levels too high, so such a compound's gap is typically 0.6 to 1.1 eV too narrow, and can close.", "With spin–orbit coupling a gap in r²SCAN+rVV10 is usually too narrow, so it needn't be nearer the real one than the gap without."], "caution": "Some of these results are doubtful; see the notes after them.", "values": {"refractive_index_at_long_wavelengths": 3.72, "electronic_permittivity": 13.9, "refractive_index_at_589_nm": 4.86, "refractive_index_at_589_nm_by_polarisation": {"along b": 4.42, "at 10° from a": 4.58, "at 21° from c": 5.53}, "birefringence_at_long_wavelengths": 0.111, "birefringence_at_589_nm": 1.113, "abbe_number": null, "onset_of_direct_absorption_at_1_per_μm_eV": 1.62, "onset_above_band_gap_eV": 0.42, "onset_of_direct_absorption_at_10_per_μm_eV": 1.79, "direct_absorption_at_589_nm_per_μm": 18, "efficiency_of_an_ideal_solar_cell_0.5_μm_thick_by_direct_absorption_percent": 22.4}, "structure": {"cell": {"a": 8.923, "b": 4.24, "c": 9.365, "beta": 101.36}, "sites": [["Ca", "2e", 0.1675, 0.25, 0.2549], ["Cu", "2e", 0.0651, 0.25, 0.5672], ["Sb", "2e", 0.6629, 0.25, 0.1514], ["Te", "2e", 0.1024, 0.25, 0.8707], ["Te", "2e", 0.5799, 0.25, 0.8247], ["Te", "2e", 0.7686, 0.25, 0.4845]], "relaxed_in": "r²SCAN+rVV10", "starting_structure": "a calculated one from the Alexandria database"}, "ground_state": {"method": "r²SCAN+rVV10", "program": "dft", "energy_above_hull_meV_per_atom": 82, "magnetic_order": "none"}, "notes_on_the_results": {"notes": ["Every transition is moved up by 0.45 eV, which makes the least direct gap 1.25 eV, as in HSE06. The band gap in HSE06 is 1.20 eV, and without phonons nothing is absorbed between the two.", "The transition across r²SCAN+rVV10's least direct gap, at the zone-boundary point k = (0.5, 0, 0), is forbidden or nearly so: its Kane energy 2|p|²/m is under 0.01 eV. The first transition at that point whose mean Kane energy is 1 eV or more lies 0.47 eV higher.", "Direct absorption that is under 1 per μm, but can still matter in a thick piece, begins at the least direct gap of 1.25 eV.", "The polarisations' onsets lie close together: their spread, from where one reaches 1 per μm to where all do, is 0.06 eV.", "Up to 8 eV, the mean ε₂, smoothed by 0.1 eV, has a peak of 24 at 2.8 eV.", "Light of 589 nm lies above the direct gap, so the index there is the real part of a complex one, which we haven't tested and which can change fast with the wavelength. The mean index rises by 0.0197 from 656 to 486 nm, for an Abbe number of 196.3, which doesn't count, since the crystal absorbs at or near those wavelengths.", "Sunlight (AM1.5G) offers 40.1 mA/cm² above the band gap of 1.20 eV, of which a film 500 nm thick on a mirror, with no reflection at its front, absorbs 27.2 by direct transitions. With only the radiative loss of a perfect absorber with that gap, a film's efficiency would be 22.4%.", "Spin–orbit coupling, which is left out, narrows the least direct gap by 0.21 eV, and may move the onsets by as much."]}, "run_times": {"this_property": ["HSE06 single point with band energies (12 atoms, 48 k-points, bands at 5 k-points): 44 s on 16 vCPUs (AMD EPYC).", "HSE06 single point (12 atoms, 48 k-points): 31 s on 16 vCPUs (AMD EPYC).", "r²SCAN+rVV10 single point with independent-particle optics (12 atoms, 90 k-points, 45-point k-mesh for the optics, 164 bands, k·p interpolation between the k-points): 29 s on 16 vCPUs (AMD EPYC).", "r²SCAN+rVV10 single point with independent-particle optics (12 atoms, 90 k-points, 1 k-point for the optics, 30 empty bands): 18 s on 16 vCPUs (AMD EPYC).", "Together these used 33 vCPU-minutes."]}}